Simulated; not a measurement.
{"step": "the O vacancy + H₂ → 2 H on its cations", "site": "a vacancy of O", "place": "3.3 Å into the β-Ga₂O₃ from interface 1, β-Ga₂O₃(-201) under amorphous Al₂O₃", "stack": "amorphous Al₂O₃ on β-Ga₂O₃(-201)", "series": ["the reactions of one O vacancy (at O103, a vacancy of O) in a stack of amorphous Al₂O₃ on β-Ga₂O₃(-201), by the reagent", "the step the O vacancy + H₂ → 2 H on its cations, at the O vacancy of β-Ga₂O₃ in a stack of amorphous Al₂O₃ on β-Ga₂O₃(-201), by its depth at interface 1, β-Ga₂O₃(-201) under amorphous Al₂O₃"], "model": "The clean cell has 270 atoms and is 10.6 × 10.6 Å in the plane. It repeats 14 Å of β-Ga₂O₃ and 11 Å of amorphous Al₂O₃, with no vacuum. The periodic stack has 14 Å of β-Ga₂O₃(-201), at its own lattice, and 11 Å of amorphous Al₂O₃, with two abrupt interfaces and no hydrogen. The glass was melted and quenched between the crystal's faces, with springs to keep the crystal whole, on the learned potential NEP89, and then annealed on the learned potential PET-MAD, while a restraint kept the layers from polarising along the normal. This one was chosen from 8 that r²SCAN relaxed, by their energies, gaps, built-in fields and odd coordinations. r²SCAN aged it by keeping whichever of 350 local disturbances lowered it, and relaxed its atoms and its period. It keeps a mean in-plane tension of 4 GPa, the interfaces' own included. It is one model of many possible local structures. The Al₂O₃ has partly ordered, following the crystal, with its O in five planes, so it is no true glass, though its band edges are taken as the glass's.", "method": "Plane-wave PAW DFT in our DFT code, with waves that fade out about a cutoff of 510 eV and end at 561, the one k-point (¼, ¼, ¼) and 0.01 eV of Gaussian smearing. A model of springs sketched routes for this step, with its possible partners and the sides from which they meet. PET-MAD and another learned potential followed those, and proposed 4 routes. The meta-GGA r²SCAN took a single point at each one's top, and relaxed the ends of the lowest 3, with all atoms free in a fixed lattice. It ran a climbing-image nudged elastic band of five inner images on 3 of them, and the one with about the lowest top is given, with a preference for the named bonds and for low ends. The values in the screened hybrid HSE06, the double range-separated hybrid HISS, r²SCAN+rVV10 and the GGA RPBE are single points on r²SCAN's structures. The periodic images of each stage's fitted dipole are removed by this study's own model of layered dielectrics. Every functional's start, top and end were solved with a search for lower electronic states. This is one step at one site of one model, and another mechanism can be lower. The energies have no vibrations, tunnelling or temperature.", "known_errors": "Against 10 measured activation energies of H₂'s reaction with dangling bonds and of the H's loss, with zero-point terms, HSE06 was 0.35 eV off on average (16% of their size). That missed our marks, but beat predicting no change between like cases. The others' mean misses were: HISS 0.36 eV (17%), r²SCAN 0.39 eV (18%). At the Si and Ge of a channel, its barriers counted from H₂ in the gas were on average 0.33 eV too low (21%), and its energies to free an H atom 0.48 eV too high (18%). Some of the measured barriers count from H₂ dissolved in the oxide, which could move that first error by 0.1 eV (6%) either way. Those are all in Si, SiGe, SiC or SiO₂, and no other material's, passivant's or step's energy was checked. In 162 cases drawn at random, a wider search from another seed found a top over 0.1 eV lower in r²SCAN for 11, by up to 1.05 eV (65% of its barrier). In 124 cases, VASP's r²SCAN barrier on the same structures differed by 0.01 eV on average (0.9%). A site alone was relaxed once from the clean stack's structure, with no search for lower forms. ", "notes": ["The hybrids' values are single points on r²SCAN's path.", "In HSE06, HISS, r²SCAN, r²SCAN+rVV10 and RPBE the start has two electrons in the stack's own bands, or on atoms further from the site. Its energy then may depend on this thin cell, so no barrier or reaction energy uses it.", "In HSE06, HISS, r²SCAN, r²SCAN+rVV10 and RPBE the top has an electron in the stack's own bands, or on atoms further from the site. Its energy then may depend on this thin cell, so no barrier or reaction energy uses it."], "conventions": "The reaction energy is the end's less the start's. Each is this route's own local minimum, with the reactants or the products side by side, and their lowest form can lie well under it. Atoms keep their numbers in the clean stack, but for added ones and the site's own H, which follow those, and z runs across the layers. Each near atom is given in one periodic image, so a bond may cross the cell's edge. An IAO charge is an atom's charge in our DFT code's intrinsic atomic orbitals.", "bonds_in_r²SCAN": {"broken": ["H271–H272"], "formed": ["Ga41–H272", "Ga46–H271", "Ga47–H271"]}, "eV over the neutral site alone and H₂ in the gas": {"end": {"HSE06": 0.63, "HISS": 0.41, "r²SCAN": 0.6, "r²SCAN+rVV10": 0.51, "RPBE": 1.39}}, "paths": {"r²SCAN": {"distance_along_it_angstrom": [0.0, 0.59, 1.25, 1.76, 2.19, 2.7, 3.07], "uncorrected_energy_eV": [0.0, 0.03, 0.23, -0.55, -1.6, -2.24, -2.3], "lengths_angstrom": {"Ga41–H272": [2.88, 2.71, 2.16, 1.69, 1.53, 1.51, 1.51], "Ga46–H271": [2.49, 2.6, 2.57, 2.4, 2.25, 2.02, 1.85], "Ga47–H271": [2.46, 2.42, 2.48, 2.1, 1.71, 1.6, 1.62], "H271–H272": [0.75, 0.75, 0.77, 0.98, 1.38, 1.73, 1.74]}}}, "hydrogen's_vibrations_in_r²SCAN": {"moving_atoms_with_all_others_held": ["H271", "H272"], "harmonic_modes_per_cm": {"start": [271, 345, 372, 472, 611, 4294], "top": [339, 456, 540, 626, 810, 3735], "end": [519, 797, 853, 1154, 1689, 2177]}, "note": "The top's unstable mode needs atoms that are held here, so it isn't among these, and the top's zero-point term keeps a mode too many.", "zero_point_energy_to_add_eV": {"barrier": {"H": 0.009, "D": 0.006}, "reverse_barrier": {"H": -0.042, "D": -0.03}, "reaction_energy": {"H": 0.051, "D": 0.036}}}, "electrons_in_HSE06": {"gap of β-Ga₂O₃, eV": 4.19, "start": {"iao_charges": {"H271": 0.03, "H272": 0.07, "Ga41": 1.1, "Ga47": 1.1, "Ga46": 1.1}}, "top": {"iao_charges": {"H271": 0.01, "H272": 0.04, "Ga41": 1.12, "Ga47": 0.87, "Ga46": 1.07}, "hirshfeld_spins": {"Ga47": 0.27, "O121": 0.06, "H271": 0.06, "H272": 0.05}}, "end": {"iao_charges": {"H271": -0.19, "H272": -0.14, "Ga41": 0.89, "Ga47": 1.0, "Ga46": 1.07}, "localised orbitals over the valence edge of β-Ga₂O₃": [{"eV": 1.34, "spin": "both", "filling": 1.0, "largest_shares": {"H272": 0.25, "H271": 0.2, "O121": 0.07, "Ga41": 0.06}}, {"eV": 6.63, "spin": "both", "filling": 0.0, "largest_shares": {"Ga46": 0.08, "H271": 0.07, "Ga47": 0.05, "O106": 0.03}}]}}, "ends_in_r²SCAN": {"start": [{"atom": "H271", "bonds_angstrom": {"H272": 0.748}}, {"atom": "H272", "bonds_angstrom": {"H271": 0.748}}, {"atom": "Ga41", "bonds_angstrom": {"O63": 1.817, "O99": 1.823, "O96": 1.826}, "bond_angles_degrees": [110.5, 113.5, 113.7]}, {"atom": "Ga47", "bonds_angstrom": {"O145": 1.88, "O129": 1.897, "O112": 1.94, "O105": 1.942, "O121": 2.067}}, {"atom": "Ga46", "bonds_angstrom": {"O144": 1.88, "O125": 1.909, "O106": 1.935, "O111": 1.947, "O121": 2.028}}], "end": [{"atom": "H271", "bonds_angstrom": {"Ga47": 1.618, "Ga46": 1.851}, "bond_angles_degrees": [125.8]}, {"atom": "H272", "bonds_angstrom": {"Ga41": 1.51}}, {"atom": "Ga41", "bonds_angstrom": {"H272": 1.51, "O99": 1.836, "O96": 1.848, "O63": 1.873}, "bond_angles_degrees": [95.0, 101.8, 107.5, 110.9, 111.2, 129.1]}, {"atom": "Ga47", "bonds_angstrom": {"H271": 1.618, "O145": 1.922, "O105": 1.969, "O129": 1.98, "O112": 2.014, "O121": 2.267}}, {"atom": "Ga46", "bonds_angstrom": {"H271": 1.851, "O144": 1.894, "O111": 1.967, "O106": 2.001, "O125": 2.02, "O121": 2.041}}]}, "near_atoms_in_r²SCAN_angstrom": {"start": {"H272": [-0.61, -0.16, 0.42], "H271": [-0.28, -0.51, 0.99], "O73": [0.08, 1.25, -1.57], "Ga41": [1.34, -2.2, -0.13], "O63": [0.72, -1.57, -1.73], "O96": [2.21, -0.93, 0.86], "O106": [1.51, 1.97, 1.05], "Ga32": [-0.54, -0.26, -2.62], "Ga46": [0.03, 1.62, 2.24], "O79": [-2.07, -0.85, -1.58], "Ga45": [2.64, 0.76, 0.21], "Ga37": [-1.07, 2.49, -0.84], "O111": [-1.19, 2.57, 1.06], "O99": [0.06, -3.03, 0.87], "Ga47": [-2.4, -0.76, 2.22], "O144": [1.02, 0.31, 3.15], "O112": [-3.3, 0.49, 1.04], "O121": [-1.69, 0.98, 3.1], "O105": [-2.81, -2.24, 1.03], "O145": [-1.15, -1.79, 3.16], "Ga56": [0.55, -1.37, 3.73], "Ga53": [-2.99, 2.28, 2.03], "O85": [3.37, -2.26, -1.32], "O125": [0.44, 3.21, 3.21], "Ga50": [2.21, 3.53, 2.04], "O84": [1.33, -4.24, -1.32], "O115": [2.79, -3.7, 0.99], "Ga52": [-0.82, 4.44, 2.07], "Ga40": [3.15, -4.07, -0.85], "O129": [-4.02, -1.08, 3.16], "Ga54": [-5.2, 0.17, 2.03], "Ga48": [-4.38, -2.9, 1.97]}, "top, those over 0.1 Å from the start": {"H272": [0.0, 0.0, 0.0], "H271": [-0.41, -0.32, 0.57], "Ga41": [1.05, -1.89, -0.02], "Ga47": [-2.3, -0.77, 2.11], "O121": [-1.72, 1.07, 3.15], "Ga40": [3.05, -3.98, -0.86]}, "end, those over 0.1 Å from the start": {"H272": [0.02, -0.07, 0.04], "H271": [-0.92, -0.04, 1.5], "O73": [0.05, 1.32, -1.73], "Ga41": [0.69, -1.42, 0.07], "O96": [2.36, -1.0, 0.75], "Ga46": [-0.07, 1.46, 2.18], "Ga47": [-2.25, -0.74, 2.11], "O121": [-1.8, 1.18, 3.24], "O145": [-1.16, -1.84, 3.26], "O85": [3.5, -2.26, -1.46], "O84": [1.31, -4.36, -1.43], "O115": [2.86, -3.79, 0.99], "Ga40": [3.01, -3.93, -0.87], "O129": [-3.93, -1.08, 3.1]}}, "other_routes_in_r²SCAN": ["Its top lies 0.04 eV over the given one's.", "Its top lies 0.00 eV over the given one's."], "run_times": ["r²SCAN relaxation in our DFT code (270 atoms): 60 s on 16 vCPUs (AMD EPYC).", "r²SCAN single point with a search for lower states in our DFT code, 6 runs (269 to 271 atoms): 108 to 415 s each on 16 vCPUs (AMD EPYC, AMD EPYC 9755, Intel Xeon).", "sketches of the reaction's routes from a model of springs: 5 s on 2 vCPUs (Intel Xeon).", "searches for saddles and their ends with a learned potential, and not DFT (271 atoms): 69 s on one shared H100.", "r²SCAN single point in our DFT code, 4 runs (271 atoms): 63 to 138 s each on 16 vCPUs (Intel Xeon).", "r²SCAN relaxation of a reaction's end in our DFT code, 9 runs (269 to 271 atoms): 73 to 372 s each on 16 vCPUs (AMD EPYC, Intel Xeon, Intel Xeon 6975P-C).", "search of the reaction's routes with the learned potential PET-MAD (271 atoms): 957 s on 16 vCPUs (AMD EPYC).", "r²SCAN elastic band in our DFT code, 3 runs (271 atoms): 1,389 to 1,499 s each on 16 vCPUs (AMD EPYC, Intel Xeon).", "HSE06 single point with a search for lower states in our DFT code (271 atoms): 1,033 s on 32 vCPUs (AMD EPYC).", "HSE06 single point with a search for lower states in our DFT code, 5 runs (269 to 271 atoms): 34 to 63 s each on one H100.", "HISS single point with a search for lower states in our DFT code, 6 runs (269 to 271 atoms): 49 to 84 s each on one H100.", "RPBE single point with a search for lower states in our DFT code, 6 runs (269 to 271 atoms): 82 to 605 s each on 16 vCPUs (AMD EPYC, Intel Xeon).", "r²SCAN+rVV10 single point with a search for lower states in our DFT code, 6 runs (269 to 271 atoms): 141 to 437 s each on 16 vCPUs (Intel Xeon).", "r²SCAN displacements of hydrogen in our DFT code, 3 runs (271 atoms): 305 to 965 s each on 16 vCPUs (AMD EPYC, Intel Xeon)."]}